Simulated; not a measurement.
{"material": "amorphous SiO₂/largely crystalline HfO₂ with an oxide layer of 75% Pa and 25% Nb", "family": "dipole layers between amorphous silica and largely crystalline hafnia", "design": {"dopant": "Nb", "codopant": "Pa", "share": 75}, "added_cations_1e14_per_cm2": {"Nb": 1.81, "Pa": 5.44}, "method": "Learned potentials made this structure. NEP89 quenched the two films, and PET-MAD relaxed them, and then, with every mass set to 25 u, melted the middle of the stack at 5000 K, held it at 3200 K for 4.5 ps, cooled it to 1400 K in 9 ps and then to 100 K, and relaxed it. r²SCAN at 500 eV (PAW, Γ point, dipole correction) then relaxed it for up to 12 steps, towards 0.12 eV/Å. Atoms tagged 0 stayed where the potentials put them, and those tagged 2 moved as one body. The undoped stacks' and crystalline oxides' values were calculated beforehand in the DFT code, with the same PAW files. A threshold shift is the vacuum step of a blank, which is the same stack with a layer of HfO₂, less this stack's.", "check_against_measurements": "This method missed its check: for six elements, differences between mean shifts were 0.32 V off, where 0.25 was allowed and predicting no change gives 0.44. That supports a large change's direction, and not its size. The other quantities are unchecked. No measured shift was compared for Nb. No measured shift was compared for Pa.", "limits": "There is no silicon channel, gate metal or fixed charge, and the layer was put at the interface by hand. The potentials have no explicit long-range electrostatics. PET-MAD's energies favour large dipoles more than r²SCAN's do, so it probably exaggerates differences between layers. The slab's free faces can set its gap. The melt's height is fixed by an assumed volume for each oxide, which the added thickness mostly repeats.", "note": "This is one small glass. Its step scatters from glass to glass by 0.6 to 1.2 V, depending on the layer, so only the mean of many is a prediction. A state's shares are as the DFT code divides it among the atoms, and another division would give other shares.", "zero_of_the_shifts": "The blank only adds HfO₂ to HfO₂, which should shift nothing, yet its vacuum step lies 0.26 ± 0.05 V from that of the stack with no layer, for an unknown cause. So the zero of these shifts is unsure by about that much, and those from the blank were mostly more negative than the measured ones. This layer's mean shift is negative from the blank and positive from the stack with no layer, so the calculation doesn't show which way it moves a threshold.", "threshold_shift_of_all_cells_V": {"mean": -0.155, "standard_error": 0.06, "cells": 128, "mean_from_the_stack_with_no_layer": 0.11}, "r2SCAN": {"vacuum_step_hafnia_less_silica_eV": -1.042, "slab_gap_eV": 2.934, "highest_filled_state_shares": {"O": 0.94, "Si": 0.0, "Hf": 0.04, "Pa": 0.02, "Nb": 0.0}, "lowest_empty_state_shares": {"O": 0.11, "Si": 0.0, "Hf": 0.01, "Pa": 0.87, "Nb": 0.0}, "threshold_shift_V": 0.495, "largest_force_left_eV_per_angstrom": 0.067, "dopants": {"Nb": {"effective_coordination_number": 5.27, "oxygen_bond_angstrom": 1.955, "share_of_its_oxygens_on_Si": 0.0, "share_of_its_oxygens_on_Hf": 0.83}, "Pa": {"effective_coordination_number": 4.98, "oxygen_bond_angstrom": 2.149, "share_of_its_oxygens_on_Si": 0.28, "share_of_its_oxygens_on_Hf": 0.59}}, "Si_O_Si_bridges": 44, "oxygens_on_one_Si": 9, "O_O_bonds": 0}, "structure_from_the_learned_potentials": {"cell_angstrom": [10.5, 10.5, 30.0], "elements": "O O Si Si O O O O O Si O O O Si Si Si O O Si O Si O O Si O Si O Si O O O O O O O Si Si O Si O Si Si Si O O O Si Si O Si O O O O Si O O Si O O O O O O Si O O O O O Si O Hf O O O O Hf Hf Hf O O O O O Hf O Hf O Hf O O O O Hf Hf O O Hf O O O Hf Hf Hf O O O O Hf O O Hf O O Hf Hf O O O O O O O O Hf O Hf O O O O Hf O O O Hf Hf O Hf O O Hf O Pa O Pa O O O Pa Pa Nb O O Nb O O O O O O O O O Pa O Pa O O O O", "tags": "0101110001010011111010110011101101100000001000010100000110111011010100112212122211112121211122221212111212221122211211221221111211121221222112121111111111111111111111111111", "positions_angstrom": [[4.548, 9.423, 6.394], [9.824, 3.542, 9.444], [1.286, 8.733, 9.003], [0.678, 2.706, 9.746], [3.596, 1.446, 13.895], [3.53, 1.282, 11.002], [8.358, 1.677, 8.564], [8.595, 7.397, 7.857], [8.01, 4.345, 7.669], [4.422, 6.555, 10.385], [7.079, 8.586, 5.904], [0.602, 1.712, 11.007], [4.397, 6.359, 8.781], [4.321, 5.8, 7.284], [5.524, 8.904, 11.801], [3.438, 0.649, 12.511], [9.001, 8.793, 10.128], [5.319, 5.652, 14.153], [8.998, 6.289, 12.12], [0.946, 1.65, 8.546], [9.35, 7.419, 9.352], [2.76, 8.645, 8.315], [5.91, 1.47, 9.8], [9.145, 4.616, 17.213], [8.089, 6.135, 5.678], [7.242, 4.876, 6.324], [6.917, 9.446, 11.199], [4.404, 2.115, 9.904], [4.566, 9.999, 12.454], [6.336, 0.711, 5.422], [4.633, 8.133, 10.679], [3.049, 5.896, 10.938], [6.229, 2.314, 7.461], [6.424, 1.519, 18.826], [2.275, 3.855, 12.469], [0.662, 1.818, 6.935], [0.393, 9.435, 6.328], [3.767, 2.085, 8.396], [6.037, 2.273, 5.864], [2.039, 2.406, 6.359], [8.977, 3.139, 8.133], [6.831, 1.205, 8.462], [0.871, 0.155, 11.322], [0.237, 0.528, 6.029], [6.647, 10.227, 7.841], [4.456, 2.57, 5.723], [3.451, 2.866, 6.978], [8.499, 9.264, 11.683], [1.895, 8.942, 5.886], [2.859, 4.289, 11.039], [9.952, 2.892, 6.85], [6.951, 3.549, 5.352], [3.434, 4.455, 7.26], [9.718, 8.455, 5.735], [8.378, 7.651, 6.27], [4.287, 3.611, 10.535], [1.813, 3.811, 9.896], [3.227, 8.516, 6.741], [8.913, 8.933, 19.454], [9.875, 3.032, 13.196], [1.849, 0.158, 12.61], [3.613, 6.975, 6.414], [8.601, 1.822, 15.5], [5.578, 5.851, 11.312], [6.135, 9.835, 6.343], [8.958, 6.26, 10.472], [0.512, 7.299, 9.179], [10.273, 5.714, 12.894], [0.296, 9.447, 7.941], [5.799, 5.492, 6.718], [6.092, 6.163, 12.823], [1.482, 9.625, 10.295], [1.427, 0.133, 23.118], [5.262, 8.887, 22.639], [1.19, 7.114, 21.019], [0.059, 0.136, 24.591], [3.532, 2.455, 19.597], [9.264, 1.882, 24.218], [1.426, 7.133, 23.117], [9.264, 8.881, 24.221], [8.128, 5.344, 16.181], [9.129, 6.717, 20.749], [3.966, 0.064, 20.3], [8.881, 0.836, 20.57], [5.307, 7.136, 24.597], [5.122, 8.824, 20.491], [8.119, 0.132, 24.647], [2.761, 6.878, 18.249], [2.539, 1.883, 22.835], [5.339, 9.253, 16.865], [1.224, 3.667, 21.053], [5.992, 3.416, 16.321], [0.06, 7.135, 24.592], [8.119, 3.633, 24.645], [4.011, 8.881, 24.222], [6.676, 7.133, 23.123], [1.622, 5.327, 18.94], [0.012, 5.388, 22.634], [10.206, 1.929, 17.017], [7.787, 1.883, 22.835], [9.427, 5.446, 18.579], [6.452, 0.096, 20.992], [0.187, 5.382, 20.415], [1.427, 3.633, 23.118], [5.309, 1.836, 20.466], [8.118, 7.132, 24.648], [5.307, 0.134, 24.596], [7.788, 5.384, 22.834], [4.194, 7.384, 16.788], [10.274, 2.246, 20.605], [7.79, 8.882, 22.835], [5.308, 3.634, 24.597], [4.011, 5.382, 24.223], [0.032, 4.052, 16.465], [6.365, 3.571, 20.913], [4.012, 1.881, 24.224], [3.24, 0.63, 15.698], [6.446, 7.233, 20.986], [0.012, 8.887, 22.635], [5.261, 5.387, 22.64], [3.43, 9.896, 17.684], [0.059, 3.634, 24.59], [2.866, 3.634, 24.645], [8.045, 10.085, 13.3], [6.518, 7.613, 16.004], [6.952, 1.717, 16.828], [9.157, 3.882, 20.653], [6.676, 0.132, 23.124], [0.706, 0.139, 17.642], [2.623, 1.976, 17.157], [2.358, 5.29, 14.883], [2.867, 0.132, 24.646], [0.116, 8.724, 20.448], [0.012, 1.888, 22.633], [2.54, 8.883, 22.831], [1.145, 8.354, 18.702], [9.263, 5.382, 24.22], [6.675, 3.633, 23.123], [5.26, 1.888, 22.639], [2.578, 3.627, 18.315], [9.43, 7.988, 16.579], [2.866, 7.132, 24.645], [2.466, 0.559, 18.966], [2.539, 5.383, 22.833], [5.906, 5.431, 16.378], [1.876, 9.558, 15.458], [9.731, 1.073, 13.884], [8.635, 0.678, 17.826], [1.602, 7.266, 16.518], [8.542, 3.151, 17.685], [0.89, 4.258, 14.085], [7.501, 5.482, 20.202], [0.592, 8.895, 16.76], [0.718, 2.421, 18.809], [5.945, 7.821, 12.989], [7.819, 10.433, 19.356], [3.786, 5.004, 17.627], [8.851, 7.888, 12.569], [9.934, 9.862, 15.13], [4.347, 9.368, 15.078], [9.894, 10.238, 11.853], [7.645, 5.681, 12.823], [6.44, 5.622, 18.436], [0.797, 1.854, 15.187], [5.118, 0.859, 16.481], [8.122, 8.571, 14.996], [7.143, 10.06, 16.094], [3.148, 7.533, 14.768], [1.103, 0.095, 20.641], [6.208, 9.2, 18.783], [2.293, 7.691, 13.159], [3.82, 7.626, 19.702]]}, "structure_after_r2SCAN": {"cell_angstrom": [10.5, 10.5, 30.0], "elements": "O O Si Si O O O O O Si O O O Si Si Si O O Si O Si O O Si O Si O Si O O O O O O O Si Si O Si O Si Si Si O O O Si Si O Si O O O O Si O O Si O O O O O O Si O O O O O Si O Hf O O O O Hf Hf Hf O O O O O Hf O Hf O Hf O O O O Hf Hf O O Hf O O O Hf Hf Hf O O O O Hf O O Hf O O Hf Hf O O O O O O O O Hf O Hf O O O O Hf O O O Hf Hf O Hf O O Hf O Pa O Pa O O O Pa Pa Nb O O Nb O O O O O O O O O Pa O Pa O O O O", "tags": "0101110001010011111010110011101101100000001000010100000110111011010100112212122211112121211122221212111212221122211211221221111211121221222112121111111111111111111111111111", "positions_angstrom": [[4.548, 9.423, 6.394], [9.826, 3.547, 9.444], [1.286, 8.733, 9.003], [0.695, 2.732, 9.728], [3.681, 1.534, 13.822], [3.516, 1.341, 10.959], [8.358, 1.677, 8.564], [8.595, 7.397, 7.857], [8.01, 4.345, 7.669], [4.425, 6.606, 10.369], [7.079, 8.586, 5.904], [0.631, 1.746, 10.999], [4.397, 6.359, 8.781], [4.321, 5.8, 7.284], [5.558, 8.977, 11.731], [3.475, 0.714, 12.463], [9.026, 8.821, 10.114], [5.306, 5.8, 14.148], [8.993, 6.344, 12.098], [0.946, 1.65, 8.546], [9.352, 7.439, 9.342], [2.76, 8.645, 8.315], [5.92, 1.488, 9.8], [9.246, 4.742, 17.121], [8.089, 6.135, 5.678], [7.242, 4.876, 6.324], [6.965, 9.542, 11.181], [4.423, 2.15, 9.881], [4.611, 10.078, 12.38], [6.336, 0.711, 5.422], [4.69, 8.189, 10.603], [3.045, 5.939, 10.891], [6.229, 2.314, 7.461], [6.607, 1.625, 18.732], [2.328, 3.873, 12.403], [0.662, 1.818, 6.935], [0.393, 9.435, 6.328], [3.767, 2.085, 8.396], [6.037, 2.273, 5.864], [2.039, 2.406, 6.359], [8.977, 3.139, 8.133], [6.831, 1.205, 8.462], [0.926, 0.186, 11.29], [0.237, 0.528, 6.029], [6.647, 10.227, 7.841], [4.456, 2.57, 5.723], [3.451, 2.866, 6.978], [8.539, 9.321, 11.663], [1.895, 8.942, 5.886], [2.89, 4.326, 10.973], [9.952, 2.892, 6.85], [6.951, 3.549, 5.352], [3.434, 4.455, 7.26], [9.718, 8.455, 5.735], [8.378, 7.651, 6.27], [4.323, 3.66, 10.478], [1.832, 3.839, 9.841], [3.227, 8.516, 6.741], [9.1, 9.037, 19.258], [9.944, 3.144, 13.115], [1.892, 0.216, 12.583], [3.613, 6.975, 6.414], [8.682, 1.938, 15.373], [5.562, 5.895, 11.314], [6.135, 9.835, 6.343], [8.926, 6.293, 10.459], [0.512, 7.299, 9.179], [10.29, 5.797, 12.848], [0.296, 9.447, 7.941], [5.799, 5.492, 6.718], [6.093, 6.25, 12.803], [1.516, 9.638, 10.28], [1.608, 0.247, 23.0], [5.442, 9.001, 22.521], [1.362, 7.237, 20.892], [0.239, 0.251, 24.473], [3.713, 2.536, 19.488], [9.445, 1.996, 24.1], [1.607, 7.247, 22.999], [9.445, 8.995, 24.103], [8.213, 5.477, 16.113], [9.299, 6.83, 20.643], [4.169, 0.165, 20.193], [9.106, 0.862, 20.498], [5.488, 7.25, 24.479], [5.319, 8.914, 20.385], [8.299, 0.246, 24.528], [2.92, 7.004, 18.137], [2.719, 1.997, 22.716], [5.492, 9.337, 16.771], [1.406, 3.772, 20.911], [6.166, 3.534, 16.196], [0.24, 7.25, 24.473], [8.299, 3.747, 24.527], [4.192, 8.996, 24.104], [6.856, 7.247, 23.005], [1.773, 5.465, 18.818], [0.192, 5.503, 22.516], [10.344, 2.06, 16.904], [7.967, 1.997, 22.717], [9.533, 5.543, 18.507], [6.648, 0.206, 20.875], [0.37, 5.507, 20.313], [1.607, 3.747, 22.999], [5.487, 1.94, 20.365], [8.299, 7.246, 24.53], [5.488, 0.249, 24.478], [7.968, 5.498, 22.716], [4.398, 7.451, 16.699], [10.413, 2.364, 20.499], [7.97, 8.996, 22.717], [5.488, 3.749, 24.479], [4.191, 5.496, 24.105], [0.124, 4.194, 16.355], [6.553, 3.679, 20.804], [4.192, 1.996, 24.106], [3.393, 0.738, 15.637], [6.635, 7.332, 20.867], [0.193, 9.001, 22.516], [5.441, 5.502, 22.522], [3.565, 9.999, 17.572], [0.239, 3.748, 24.471], [3.047, 3.748, 24.527], [8.139, 10.163, 13.28], [6.687, 7.723, 15.883], [7.085, 1.83, 16.734], [9.323, 3.999, 20.572], [6.857, 0.246, 23.006], [0.886, 0.289, 17.521], [2.755, 2.126, 17.046], [2.351, 5.481, 14.719], [3.047, 0.247, 24.528], [0.262, 8.834, 20.334], [0.192, 2.002, 22.514], [2.721, 8.997, 22.713], [1.323, 8.496, 18.589], [9.444, 5.497, 24.101], [6.856, 3.747, 23.005], [5.441, 2.002, 22.521], [2.715, 3.727, 18.26], [9.688, 8.024, 16.446], [3.046, 7.247, 24.526], [2.657, 0.66, 18.902], [2.72, 5.497, 22.715], [5.996, 5.536, 16.356], [2.01, 9.668, 15.306], [9.77, 1.202, 13.77], [8.822, 0.82, 17.731], [1.826, 7.425, 16.413], [8.666, 3.27, 17.582], [0.952, 4.337, 14.011], [7.68, 5.575, 20.116], [0.78, 9.055, 16.662], [0.842, 2.562, 18.689], [5.959, 7.902, 12.922], [8.004, 10.538, 19.248], [3.931, 5.09, 17.52], [8.864, 7.942, 12.554], [10.002, 10.052, 15.146], [4.484, 9.486, 15.017], [9.944, 10.274, 11.81], [7.64, 5.754, 12.814], [6.571, 5.713, 18.37], [0.848, 1.998, 15.035], [5.262, 0.973, 16.404], [8.3, 8.673, 14.989], [7.296, 10.155, 16.054], [3.288, 7.664, 14.649], [1.303, 0.193, 20.518], [6.384, 9.324, 18.68], [2.547, 7.837, 12.982], [3.993, 7.765, 19.577]]}, "run_times": ["melt and quench of 2 cells with the learned potential PET-MAD, 64 runs (172 atoms): 2,257 to 5,533 s each on 4 vCPUs (AMD EPYC, Intel Xeon).", "r²SCAN relaxation, 128 runs (172 atoms): 308 to 2,374 s each on 16 vCPUs (AMD EPYC, Intel Xeon).", "HSE06 single point, 4 runs (172 atoms): 555 to 691 s each on 16 vCPUs (AMD EPYC)."]}